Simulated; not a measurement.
{"formula": "MgSb2Se4", "space_group": "C2/m", "property": "Mössbauer parameters", "of": {"nucleus": "121Sb"}, "method": {"name": "r²SCAN+rVV10", "program": "dft", "known_error": "In our tests its isomer shifts missed 16 measured ones by 0.5 mm/s on average, and its quadrupole couplings missed 83 measured ones of various elements, three of them Sb's, by 10% in the median."}, "notes": ["The parameters are for atoms at rest. Velocities are for the γ ray of 37.13 keV. The coupling is eQVzz, for the ground level's tabulated quadrupole moment Q of −543 mb (Stone, IAEA, INDC(NDS)-0833, 2021).", "The isomer shift is against InSb, from the density at the nucleus by a straight line that is fitted to the measured shifts of 16 sites. In our tests that line put InSb itself at +0.47 mm/s, and not at zero. How well it ranks similar crystals hasn't been tested.", "Spin–orbit coupling is left out, which can move the gradients at and beside Sb. In our tests it moved some heavy elements' by next to nothing, and Bi's in Bi₂Se₃ by over half.", "The remaining notes are on the crystal's structure and ground state.", "Without spin–orbit coupling, a narrow gap in r²SCAN+rVV10 of a compound of Sb, Te, Hg or Tl can be too wide as well as too narrow."], "values": {"sites": {"Sb": {"isomer_shift_mm_per_s": -6.25, "quadrupole_coupling_mm_per_s": 6.66, "Vzz_1e21_V_per_m2": -15.2, "asymmetry": 0.04, "Vzz_axis": "at 34° to its shortest bond (to Se)"}}}, "structure": {"cell": {"a": 13.222, "b": 3.961, "c": 7.781, "beta": 103.13}, "sites": [["Mg", "2a", 0, 0, 0], ["Sb", "4i", 0.2646, 0, 0.7604], ["Se", "4i", 0.1194, 0, 0.3365], ["Se", "4i", 0.3784, 0, 0.0831]], "relaxed_in": "r²SCAN+rVV10", "starting_structure": "a guess, made by putting other elements into another crystal's structure, and relaxing or resizing it with learned potentials"}, "ground_state": {"method": "r²SCAN+rVV10", "program": "dft", "energy_above_hull_meV_per_atom": 9, "magnetic_order": "none"}, "notes_on_the_results": {"notes": ["By Löwdin's projections, Sb's valence shell holds 1.90 s and 2.48 p electrons, of which the p orbital along the axis of Vzz holds 0.91 electrons, and the two across it 0.78 each on average. These counts move charge from anions to cations, so they compare only between sites with like neighbours, and to about 0.03 electron. In our tests an imbalance of under 0.2 electron followed the gradient poorly. In a few test crystals an s electron was worth about −19 mm/s of shift, and a p electron +1."]}, "run_times": {"this_property": ["r²SCAN+rVV10 single point with electric field gradients (7 atoms, 200 k-points): 17 s on 4 vCPUs (AMD EPYC).", "r²SCAN+rVV10 single point (7 atoms, 200 k-points): 30 s on 4 vCPUs (AMD EPYC).", "Together these used 3.1 vCPU-minutes."]}}